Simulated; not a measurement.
{"formula": "RbAgHfF6", "space_group": "P-31c", "property": "effective masses", "method": {"name": "r²SCAN without spin–orbit coupling or phonons, as the bare bands' conductivity masses, averaged over each edge's carriers at 300 K", "program": "The DFT code and BoltzTraP2 26.3.1", "known_error": "We have no test on bands as narrow as its holes', whose masses depend strongly on the functional, and whose real carriers often hop as small polarons, while in our tests the electrons' masses of 12 semiconductors were 8% off HSE06's."}, "notes": ["A carrier's mass is the harmonic mean over directions.", "The distance to the next band is the least at one k-point, among the states within 0.1 eV of the edge.", "A density-of-states mass gives the effective density of states at 300 K, and can lie under the conductivity mass where a band isn't parabolic.", "Spin–orbit coupling splits a degenerate valence top, and can make the holes' density-of-states mass lighter.", "Values are capped at 50 mₑ. A heavier mass is only rough, and the interpolation's noise can make it far too light.", "The remaining notes are on the crystal's structure and ground state.", "r²SCAN puts Cu's and Ag's filled d levels too high, so such a compound's gap is typically 1 to 2 eV too narrow, and can close.", "With spin–orbit coupling a gap in r²SCAN is usually too narrow, so it needn't be nearer the real one than the gap without."], "values": {"electron_mass_mₑ": 0.7, "electron_masses_by_direction_mₑ": {"in the ab plane": 0.66, "along c": 0.81}, "electron_density_of_states_mass_mₑ": 0.7, "effective_density_of_conduction_states_at_300_K_per_cm3": 1.5e+19, "conduction_bottom_at": "Γ", "distance_to_the_next_conduction_band_eV": 0.56, "hole_mass_mₑ": "over 50", "hole_masses_by_direction_mₑ": {"in the ab plane": "over 50", "along c": "over 50"}, "hole_density_of_states_mass_mₑ": 43, "effective_density_of_valence_states_at_300_K_per_cm3": 7.2e+21, "valence_top_at": "Γ", "distance_to_the_next_valence_band_eV": 0.0}, "structure": {"cell": {"a": 6.095, "c": 11.169}, "sites": [["Rb", "2b", 0, 0, 0], ["Ag", "2c", "1/3", "2/3", 0.25], ["Hf", "2d", "2/3", "1/3", 0.25], ["F", "12i", 0.0558, 0.4014, 0.6484]], "relaxed_in": "r²SCAN", "starting_structure": "a calculated one from the Alexandria database"}, "ground_state": {"method": "r²SCAN", "program": "dft", "energy_above_hull_meV_per_atom": 46, "magnetic_order": "none"}, "notes_on_the_results": {"notes": ["Holes, whose edge lies at Γ: 58 mₑ in the ab plane and 2400 along c, with a harmonic mean of 85. Their density-of-states mass, with all bands and valleys, is 43.3 mₑ. Four bands meet at the edge, to within 5 meV."]}, "run_times": {"this_property": ["r²SCAN single point with band energies, 2 runs (18 atoms, 32 k-points): 16 s (bands at 3 k-points) and 24 s (bands at 28 k-points) on 4 vCPUs (Intel Xeon).", "r²SCAN single point with band energies, 4 runs (18 atoms, 32 k-points): from 7 s (bands at 50 k-points) to 27 s (bands at 320 k-points) on 16 vCPUs (Intel Xeon), summing to 70 s.", "BoltzTraP2, band interpolation and Boltzmann transport (18 atoms, 6 bands, 116 irreducible k-points): 10 s on 4 vCPUs (Intel Xeon).", "Together these used 22 vCPU-minutes."]}}